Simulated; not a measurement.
{"formula": "Rb4CaF5", "space_group": "I4/m", "property": "magnetic ground state among collinear orders", "method": {"name": "r²SCAN", "program": "dft", "known_error": "On oxides and halides that come out as metals without a U in our tests, it told rightly whether a magnet has a net moment or is an antiferromagnet in 25 of 44, and gave moments to 32 of 38 that have no magnetic order. Its competing phases and elements may have used any of our builds. Put on one zero, their energies agreed within 0.13 meV per atom in nine of ten, but about one magnetic run in fifty ended in another state."}, "values": {"magnetic_order": "none", "kind_of_order_is_decided_in_this_method": true, "net_moment_μB_per_formula_unit": 0.0}, "structure": {"cell": {"a": 10.702, "c": 4.418}, "sites": [["Rb", "8h", 0.2412, 0.4088, 0], ["Ca", "2a", 0, 0, 0], ["F", "2b", 0, 0, 0.5], ["F", "8h", 0.1093, 0.1804, 0]], "relaxed_in": "r²SCAN", "starting_structure": "a calculated one from the Alexandria database"}, "ground_state": {"method": "r²SCAN", "program": "dft", "energy_above_hull_meV_per_atom": 41}, "notes_on_the_results": {"notes": ["No moments survive from a start with parallel spins."]}}